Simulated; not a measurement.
{"formula": "Sr3Sc2O6", "space_group": "I4/mmm", "property": "Seebeck coefficient against doping and temperature", "of": {"carriers": "electrons"}, "method": {"name": "Boltzmann equation at a constant relaxation time, on HSE06's bands with spin–orbit coupling, as our own script fitted them to its levels and r²SCAN's", "program": "The DFT code and BoltzTraP2 26.3.1", "known_error": "In our only tests with gaps over 1 eV in r²SCAN, on three oxides and TiCoSb, whose gaps reach 2.2 eV, it fell short of all 14 measured coefficients, typically by a third. Our checks add no k-points between the lines that a note describes, so a value can occasionally be off by several times what they show, above all where many bands cross near an edge, as in a supercell."}, "notes": ["Each mass is that of one parabolic band with as many electrons and the same conductivity or Seebeck coefficient.", "While one sign of carrier conducts, the coefficient depends on how the relaxation time changes with energy, and not on its length. The second set of values has scattering in proportion to the density of states, which in doped crystals missed measurements by more, nearly always falling short, and sometimes had the wrong sign.", "The highest power factor is sought among the dopings of 10¹⁷ to 10²¹ per cm³ that give the coefficient the carriers' own sign, and leave the Fermi level within 0.5 eV of the gap.", "Doping only moves the Fermi level in the static crystal's bands, which is crude at 10²¹ per cm³. Phonon drag and polarons are left out, and whether the crystal can be so doped or so heated isn't calculated.", "The remaining notes are on the crystal's structure and ground state.", "The gap in r²SCAN is typically 20 to 30% too narrow, by our tests."], "caution": "Some of these results are doubtful; see the notes after them.", "structure": {"cell": {"a": 4.056, "c": 20.066}, "sites": [["Sr", "2a", 0, 0, 0], ["Sr", "4e", 0, 0, 0.1811], ["Sc", "4e", 0, 0, 0.3986], ["O", "4e", 0, 0, 0.3013], ["O", "8g", 0, 0.5, 0.0826]], "relaxed_in": "r²SCAN", "starting_structure": "a calculated one, made by putting other elements into a structure from the Materials Project or the Crystallography Open Database and relaxing it with the learned potential PET-OMat"}, "values": {"net_doping_per_cm3": [1e+18, 1e+19, 1e+20, 1e+21], "seebeck_coefficient_microvolt_per_K": {"300 K": [-560, -362, -165, -25], "600 K": [-620, -422, -224, -51], "900 K": [-655, -457, -259, -75]}, "seebeck_coefficient_with_scattering_by_density_of_states_microvolt_per_K": {"300 K": [-559, -361, -164, -24], "600 K": [-618, -420, -221, -46], "900 K": [-651, -453, -254, -66]}, "seebeck_coefficient_by_axis_microvolt_per_K": {"a": {"300 K": [-560, -362, -165, -25], "600 K": [-620, -422, -224, -51], "900 K": [-655, -457, -258, -74]}, "c": {"300 K": [null, null, null, null], "600 K": [null, null, null, null], "900 K": [null, null, null, null]}}, "conductivity_over_relaxation_time_1e18_per_ohm_m_s": {"300 K": [0.022, 0.22, 2.2, 21], "600 K": [0.022, 0.22, 2.2, 21], "900 K": [0.022, 0.22, 2.2, 21]}, "conductivity_over_relaxation_time_by_axis_1e18_per_ohm_m_s": {"a": {"300 K": [0.033, 0.33, 3.3, 31], "600 K": [0.033, 0.33, 3.3, 31], "900 K": [0.032, 0.32, 3.2, 31]}, "c": {"300 K": [null, null, null, null], "600 K": [null, null, null, null], "900 K": [null, null, null, null]}}, "fermi_level_above_the_conduction_band_bottom_eV": {"300 K": [-0.12, -0.06, 0.02, 0.28], "600 K": [-0.27, -0.15, -0.02, 0.28], "900 K": [-0.44, -0.26, -0.06, 0.27]}, "conductivity_mass_in_electron_masses": {"300 K": [1.3, 1.3, 1.3, 1.3], "600 K": [1.3, 1.3, 1.3, 1.4], "900 K": [1.3, 1.3, 1.3, 1.4]}, "seebeck_mass_in_electron_masses": {"300 K": [1.7, 1.7, 1.5, 0.85], "600 K": [1.3, 1.3, 1.3, 0.86], "900 K": [1.2, 1.2, 1.1, 0.86]}, "highest_power_factor_over_relaxation_time_1e10_W_per_m_K2_s": {"300 K": 6.0, "600 K": 12, "900 K": 18}, "doping_at_that_power_factor_per_cm3": {"300 K": 1e+20, "600 K": 2e+20, "900 K": 3e+20}, "seebeck_coefficient_at_that_power_factor_microvolt_per_K": {"300 K": -168, "600 K": -168, "900 K": -167}, "gap_of_these_bands_eV": 4.04}, "ground_state": {"method": "r²SCAN", "program": "dft", "energy_above_hull_meV_per_atom": 35, "magnetic_order": "none"}, "notes_on_the_results": {"notes": ["The bands are r²SCAN's, corrected by a fit to HSE06's own levels at 49 k-points. Near the edges the fit misses a point that is left out of it by about 1 meV, on average.", "The bands have a gap of 4.04 eV, against a gap of 3.03 eV in r²SCAN with spin–orbit coupling.", "Within 0.3 eV of their bottom, the conduction bands have minima at the zone-boundary point k = (0.5, 0.5, 0) (one valley). Here k is in the reciprocal axes of the conventional cell. Valleys with a barrier of under 15 meV between them count as one. Where two bands cross, the interpolation can make the crossing look like a valley.", "The sums count the calculated bands' states within 1.2 eV of the band edges, with BoltzTraP2's limit on the Fermi function's argument (fd._FD_XMAX) set to 60. For the second set, our script finds the mean squared velocity at each energy in bins of 0.005 meV, on up to eight randomly shifted k-meshes.", "BoltzTraP2 interpolated the bands from 154 k-points that symmetry leaves distinct, and misses further points near the edges by about 1 meV. The crystal's lattice planes lie up to 10.0 Å apart, so each k-point near a band edge was put on a line of 12 across the zone, at right angles to those planes. As a check, the sums were repeated with lines of half as many, and with a Fourier series that is smoother from one line to the next, each time with other random shifts. That changes the given tables of Seebeck coefficients and conductivities by 4% or less, with a coefficient's size taken as at least 86 μV/K and at most 500. Any that it changes by over 5%, or doesn't give, is null, as is an axis's coefficient wherever its conductivity is. So is any mass or power factor that rests on one, or itself changes by over 10%, or whose best doping isn't settled. The values along an axis are null wherever it conducts under 2% as well as the best, since the fit's errors of a few meV can exceed the bands' own dispersion along it.", "The values without an axis are for grains of all orientations side by side. It can conduct under 5% as well along c as it does at best, so the coefficient there is of little use."]}, "run_times": {"this_property": ["r²SCAN+SOC single point with band energies, 3 runs (11 atoms, 64 k-points): from 11 s (bands at 30 k-points) to 15 s (bands at 98 k-points) on 16 vCPUs, summing to 41 s.", "r²SCAN+SOC single point with band energies, 2 runs (11 atoms, 64 k-points): 13 s (bands at 6 k-points) and 15 s (bands at 7 k-points) on 4 vCPUs (AMD EPYC).", "Gaussian-process model of a hybrid's correction to the bands, 3 runs: 1 to 2 s each on 4 vCPUs (AMD EPYC), summing to 4 s.", "HSE06+SOC single point with band energies, 2 runs (11 atoms, 25 k-points, light settings): 72 s (bands at 19 k-points) and 94 s (bands at 24 k-points) on 16 vCPUs (AMD EPYC).", "BoltzTraP2, band interpolation and Boltzmann transport, 3 runs (11 atoms, 6 bands): from 6 s (86 irreducible k-points) to 8 s (154 irreducible k-points) on 4 vCPUs (AMD EPYC), summing to 20 s.", "BoltzTraP2, band interpolation and search for valleys (11 atoms, 6 bands, 62 irreducible k-points): 1 s on 4 vCPUs (AMD EPYC).", "Together these used 59 vCPU-minutes."]}}